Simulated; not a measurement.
{"formula": "Ba2RhPd3Ge4", "space_group": "P-4m2", "property": "relaxed structure and formation energy", "method": {"name": "r²SCAN", "program": "dft", "known_error": "On alloys and other crystals with few anions or none in our tests, it missed measured formation enthalpies by 0.05 eV per atom and volumes by 1.5% on average. Its competing phases and elements may have used any of our builds. Put on one zero, their energies agreed within 0.13 meV per atom in nine of ten, but about one magnetic run in fifty ended in another state."}, "notes": ["A learned potential took the relaxation's first steps, and DFT finished it. No distortion of lower symmetry was looked for, except any that an order of spins or orbitals brings, so the crystal may be unstable against one.", "The hull is built from a list of measured and predicted phases of these elements, in the same method. Most of those were relaxed by a learned potential and then loosely by DFT, which in a few left the potential's cell as it was.", "In our tests the cohesive energies of 22 transition metals missed by 0.4 eV per atom on average, and a compound carries its elements' errors in proportion.", "The states at the Fermi level are averaged over about 0.1 eV.", "A label such as Pd1 counts that element's sites, in the structure's order.", "Our list of phases has no other structure of this formula, so none was compared."], "values": {"formation_energy_eV_per_atom": -0.672, "energy_above_hull_meV_per_atom": 72, "cohesive_energy_eV_per_atom": 4.41, "band_gap_eV": 0.0, "states_at_fermi_level_per_eV_per_atom": 0.59, "unenhanced_sommerfeld_coefficient_mJ_per_K2_per_mol_of_atoms": 1.38, "density_g_per_cm3": 7.82, "volume_Å3_per_atom": 20.96, "magnetic_order": "none", "dimensions_of_bonding": 3, "is_polar": false, "nearest_neighbours_Å": {"Pd–Ge": 2.52, "Rh–Ge": 2.52, "Ba–Pd": 3.4}, "neighbours": {"Ba": "6 Pd (4 at 3.40 and 2 at 3.50 Å), 8 Ge (4 at 3.44 and 4 at 3.48 Å) and 2 Rh at 3.50 Å [1 more Ge at 3.91 Å]", "Rh": "4 Ge at 2.52 Å, 4 Pd at 3.13 Å and 4 Ba at 3.50 Å", "Pd1": "4 Ge at 2.52 Å, 4 Rh at 3.13 Å and 4 Ba at 3.50 Å", "Pd2": "5 Ge (4 at 2.57 and 1 at 2.84 Å) and 4 Ba at 3.40 Å", "Ge1 and Ge2": "4 Pd at 2.57 Å, 4 Ge at 3.13 Å and 4 Ba at 3.44 Å", "Ge3": "2 Rh at 2.52 Å, 3 Pd (2 at 2.52 and 1 at 2.84 Å) and 4 Ba at 3.48 Å [1 more Ba at 3.91 Å]"}, "lowest_mixture_of_other_formulas": [{"formula": "BaPd2Ge2", "space_group": "Cmcm", "share_of_atoms": 0.75, "formation_energy_eV_per_atom": -0.717, "structure_is_from": "Alexandria"}, {"formula": "BaRh2Ge2", "space_group": "I4/mmm", "share_of_atoms": 0.25, "formation_energy_eV_per_atom": -0.824, "structure_is_from": "the Materials Project"}], "energy_above_that_mixture_meV_per_atom": 72}, "structure": {"cell": {"a": 4.431, "c": 10.678}, "sites": [["Ba", "2g", 0, 0.5, 0.2539], ["Rh", "1a", 0, 0, 0], ["Pd", "1b", 0.5, 0.5, 0], ["Pd", "2g", 0, 0.5, 0.6218], ["Ge", "1c", 0.5, 0.5, 0.5], ["Ge", "1d", 0, 0, 0.5], ["Ge", "2g", 0, 0.5, 0.8873]], "relaxed_in": "r²SCAN", "before_relaxation": {"source": "a calculated one from the Alexandria database", "space_group": "P-4m2", "cell": {"a": 4.459, "c": 10.711}, "sites": [["Ba", "2g", 0, 0.5, 0.2545], ["Rh", "1a", 0, 0, 0], ["Pd", "1b", 0.5, 0.5, 0], ["Pd", "2g", 0, 0.5, 0.6255], ["Ge", "1c", 0.5, 0.5, 0.5], ["Ge", "1d", 0, 0, 0.5], ["Ge", "2g", 0, 0.5, 0.8833]]}}, "notes_on_the_results": {"notes": ["The formation energy is relative to bcc Ba, fcc Rh, fcc Pd (ferromagnetic in r²SCAN, unlike the real metal; the moments lower that metal by about 10 meV per Pd atom) and diamond Ge.", "No lower state came from starting with parallel or opposed spins."]}, "run_times": {"relaxation_and_ground_state": ["The learned potential PET-MAD, first guess at the structure, which DFT may not use (10 atoms): 11 s on 4 vCPUs (Intel Xeon).", "r²SCAN single point, 8 runs: from 21 s (10 atoms, 144 k-points, spin-polarised, light settings) to 1.7 min (20 atoms, 72 k-points, spin-polarised, light settings) on 4 vCPUs (Intel Xeon), summing to 6.0 min.", "r²SCAN single point (20 atoms, 72 k-points, spin-polarised, light settings): 38 s on 16 vCPUs (Intel Xeon).", "r²SCAN relaxation, 2 runs (10 atoms): 12 s (432 k-points, 5 steps) and 31 s (196 k-points, 6 steps) on 16 vCPUs.", "r²SCAN single point with band energies (10 atoms, 256 k-points, bands at 121 k-points): 26 s on 16 vCPUs (Intel Xeon).", "Together these used 53 vCPU-minutes."]}}